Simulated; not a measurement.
{"step": "Si–H → bare Si + H in a nearby bond", "site": "a dangling bond on Si, backed by two O and one Si", "place": "1.4 Å into the amorphous SiO₂ from interface 1, Si(111) under SiO₂", "stack": "SiO₂ on Si(111)", "series": ["H that leaves one passivated site, to end in a nearby bond (at H147, a dangling bond on Si, backed by two O and one Si) in a stack of SiO₂ on Si(111), by the charge"], "model": "The clean cell has 273 atoms and is 11.5 × 13.3 Å in the plane. It repeats 18 Å of Si and 12 Å of amorphous SiO₂, with no vacuum. In the plane the Si has r²SCAN's lattice constant (a = 5.444 Å). The film is one small, fully bonded network of about 2.3 g/cm³, which stands in for the glass. The channel's atoms with one, two and three bonds to O number 10, 1 and 0 at interface 1, and 10, 0 and 0 at interface 2. The cell is one of 48 networks that were annealed by switching bonds under a model of springs, with six H atoms on chosen sorts of site. The learned potential PET-MAD relaxed the lowest, and r²SCAN chose among eight for a low energy, a clean gap, a small field in the channel and a usual density. The cell was aged until 47 anneals and pushes with PET-MAD proposed nothing that r²SCAN put 0.01 eV lower. r²SCAN then relaxed its atoms and its period. A real interface has many local structures, and this is only one.", "method": "Plane-wave PAW DFT in our DFT code, with waves that fade out about a cutoff of 510 eV and end at 561, the one k-point (¼, ¼, ¼) and 0.01 eV of Gaussian smearing. A model of springs sketched routes for this step, with its possible partners and the sides from which they meet. A learned potential followed those, and proposed 2 routes. The meta-GGA r²SCAN took a single point at each one's top, and relaxed the ends of each, with all atoms free in a fixed lattice. It ran a climbing-image nudged elastic band of five inner images on 1 of them. The screened hybrid HSE06 then relaxed that route's ends and band again. The values in the double range-separated hybrid HISS are single points on HSE06's structures. The values in the GGA RPBE are single points on r²SCAN's structures. The periodic images of each stage's fitted dipole are removed by this study's own model of layered dielectrics. Every functional's start, top and end were solved with a search for lower electronic states. This is one step at one site of one model, and another mechanism can be lower. The energies have no vibrations, tunnelling or temperature.", "known_errors": "Against 10 measured activation energies of H₂'s reaction with dangling bonds and of the H's loss, with zero-point terms, HSE06 was 0.35 eV off on average (16% of their size). That missed our marks, but beat predicting no change between like cases. The others' mean misses were: HISS 0.36 eV (17%), r²SCAN 0.39 eV (18%). At the Si and Ge of a channel, its barriers counted from H₂ in the gas were on average 0.33 eV too low (21%), and its energies to free an H atom 0.48 eV too high (18%). Some of the measured barriers count from H₂ dissolved in the oxide, which could move that first error by 0.1 eV (6%) either way. Those are all in Si, SiGe, SiC or SiO₂, and no other material's, passivant's or step's energy was checked. In 162 cases drawn at random, a wider search from another seed found a top over 0.1 eV lower in r²SCAN for 11, by up to 1.05 eV (65% of its barrier). In 124 cases, VASP's r²SCAN barrier on the same structures differed by 0.01 eV on average (0.9%).", "notes": ["In HSE06 and r²SCAN the end lies under 0.03 eV below the top, and so is hardly a minimum.", "In r²SCAN another route's end, with the products placed otherwise, lies 0.05 eV under this one's, so the barrier from there is that much higher."], "conventions": "The reaction energy is the end's less the start's. Each is this route's own local minimum, with the reactants or the products side by side, and their lowest form can lie well under it. Atoms keep their numbers in the clean stack, but for added ones and the site's own H, which follow those, and z runs across the layers. Each near atom is given in one periodic image, so a bond may cross the cell's edge. An IAO charge is an atom's charge in our DFT code's intrinsic atomic orbitals.", "bonds_in_HSE06": {"broken": ["Si124–Si135", "Si146–H274"], "formed": ["Si124–H274", "Si135–H274"]}, "barrier_eV": {"HSE06": 3.44, "HISS": 3.72, "r²SCAN": 3.33, "RPBE": 3.19}, "reverse_barrier_eV": {"HSE06": 0.03, "HISS": 0.07, "r²SCAN": 0.02, "RPBE": 0.0}, "reaction_energy_eV": {"HSE06": 3.41, "HISS": 3.65, "r²SCAN": 3.31, "RPBE": 3.19}, "agreement_of_the_functionals": {"spread_of_the_barrier": "0.53 eV, or 15% of HSE06's barrier", "all_give_the_reaction_energy_one_sign": true}, "paths": {"HSE06": {"distance_along_it_angstrom": [0.0, 1.04, 2.46, 3.38, 4.03, 5.36, 5.83], "uncorrected_energy_eV": [0.0, 1.6, 2.01, 1.99, 2.07, 3.44, 3.42], "lengths_angstrom": {"Si124–Si135": [2.35, 2.35, 2.33, 2.33, 2.33, 2.74, 2.99], "Si124–H274": [4.16, 3.33, 2.95, 3.02, 2.82, 1.7, 1.6], "Si135–H274": [3.17, 2.28, 1.51, 1.48, 1.49, 1.55, 1.59], "Si146–H274": [1.48, 1.44, 1.83, 1.92, 1.89, 2.54, 2.85]}}, "r²SCAN": {"distance_along_it_angstrom": [0.0, 0.96, 2.02, 2.97, 4.1, 5.13, 5.57], "uncorrected_energy_eV": [0.0, 1.25, 2.15, 1.98, 2.33, 3.34, 3.31], "lengths_angstrom": {"Si124–Si135": [2.35, 2.35, 2.33, 2.33, 2.33, 2.74, 2.99], "Si124–H274": [4.17, 3.43, 2.99, 2.97, 2.56, 1.7, 1.61], "Si135–H274": [3.17, 2.38, 1.61, 1.51, 1.5, 1.55, 1.58], "Si146–H274": [1.48, 1.45, 1.72, 1.84, 1.97, 2.57, 2.82]}}}, "hydrogen's_vibrations_in_r²SCAN": {"moving_atoms_with_all_others_held": ["H274"], "harmonic_modes_per_cm": {"start": [755, 813, 2175], "top": [525, 870, 1728], "end": [439, 863, 1866]}, "note": "The top's unstable mode needs atoms that are held here, so it isn't among these, and the top's zero-point term keeps a mode too many.", "zero_point_energy_to_add_eV": {"barrier": {"H": -0.038, "D": -0.027}, "reverse_barrier": {"H": -0.003, "D": -0.002}, "reaction_energy": {"H": -0.036, "D": -0.025}}}, "rates": {"about": "Estimates as (kT/h) exp(−barrier/kT), with any zero-point term above, and with no entropy or tunnelling. They are for atoms that already lie as at that end, so the supply of a reactant isn't in them. A barrier under 0.15 eV has none, nor has a path with no top between its ends, or an end that is held or that lies over a dip. The isotope ratio is from the harmonic partition functions of the modes above. An error of 0.1 eV is a factor of 18 at 125 °C, and of 6 at 400 °C.", "forward at 125 °C": {"log10_per_second": {"HSE06": -30.1, "HISS": -33.7, "r²SCAN": -28.8, "RPBE": -27.0}, "spread_in_decades": 6.7, "rate_over_that_with_D_for_every_moving_H": 1.3}, "forward at 400 °C": {"log10_per_second": {"HSE06": -12.3, "HISS": -14.4, "r²SCAN": -11.5, "RPBE": -10.5}, "spread_in_decades": 3.9, "rate_over_that_with_D_for_every_moving_H": 1.1}}, "electrons_in_HSE06": {"gap of Si, eV": 1.13, "start": {"iao_charges": {"H274": -0.15, "Si146": 1.18, "Si124": -0.11, "Si135": -0.11}}, "top": {"iao_charges": {"H274": -0.02, "Si146": 0.75, "Si124": -0.01, "Si135": 0.02}, "localised orbitals over the valence edge of Si": [{"eV": 0.43, "spin": "both", "filling": 1.0, "largest_shares": {"Si146": 0.36, "Si135": 0.15, "O199": 0.06}}]}, "end": {"iao_charges": {"H274": -0.08, "Si146": 0.72, "Si124": 0.05, "Si135": 0.08}, "localised orbitals over the valence edge of Si": [{"eV": 0.55, "spin": "both", "filling": 1.0, "largest_shares": {"Si146": 0.4, "Si135": 0.15, "O199": 0.06}}]}}, "ends_in_HSE06": {"start": [{"atom": "H274", "bonds_angstrom": {"Si146": 1.48}}, {"atom": "Si146", "bonds_angstrom": {"H274": 1.48, "O256": 1.642, "O199": 1.651, "Si135": 2.342}, "bond_angles_degrees": [105.2, 107.9, 108.5, 110.3, 110.6, 114.3]}, {"atom": "Si124", "bonds_angstrom": {"Si141": 2.344, "Si135": 2.346, "Si112": 2.352, "Si143": 2.381}, "bond_angles_degrees": [107.2, 108.3, 108.7, 108.9, 111.0, 112.5]}, {"atom": "Si135", "bonds_angstrom": {"Si146": 2.342, "Si124": 2.346, "Si126": 2.354, "Si129": 2.364}, "bond_angles_degrees": [105.8, 107.1, 108.7, 109.0, 111.6, 114.3]}], "end": [{"atom": "H274", "bonds_angstrom": {"Si135": 1.589, "Si124": 1.604}, "bond_angles_degrees": [139.2]}, {"atom": "Si146", "bonds_angstrom": {"O256": 1.697, "O199": 1.715, "Si135": 2.478}, "bond_angles_degrees": [91.0, 101.1, 105.8]}, {"atom": "Si124", "bonds_angstrom": {"H274": 1.604, "Si112": 2.338, "Si141": 2.345, "Si143": 2.353}, "bond_angles_degrees": [83.1, 108.4, 111.8, 113.1, 116.2, 118.8]}, {"atom": "Si135", "bonds_angstrom": {"H274": 1.589, "Si126": 2.33, "Si129": 2.34, "Si146": 2.478}, "bond_angles_degrees": [85.9, 97.9, 107.3, 112.8, 117.4, 131.9]}]}, "near_atoms_in_HSE06_angstrom": {"start": {"H274": [0.41, -2.05, 2.3], "Si135": [-0.84, -0.97, -0.41], "Si124": [1.08, 0.14, -1.18], "Si146": [-0.63, -1.07, 1.92], "O256": [-0.19, 0.39, 2.53], "Si141": [0.96, 2.38, -0.49], "O271": [0.85, 2.41, 1.14], "Si129": [-2.88, 0.05, -1.05], "Si174": [0.82, 1.67, 2.57], "Si143": [3.05, -0.84, -0.27], "Si126": [-0.82, -3.18, -1.21], "O235": [3.34, -0.45, 1.33], "Si144": [-2.87, 2.27, -0.27], "O199": [-2.09, -1.63, 2.46], "Si112": [1.07, 0.14, -3.53], "Si117": [-2.84, 0.12, -3.45], "Si134": [1.01, -4.44, -0.43], "Si132": [2.93, 3.45, -1.21], "O217": [-2.62, -3.98, 1.29], "Si178": [-2.83, -3.07, 2.63], "Si138": [-2.73, -4.22, -0.35], "Si128": [4.89, 0.15, -1.32], "O244": [0.73, -4.9, 1.15], "O152": [0.59, -1.07, 5.01], "Si101": [2.96, 1.26, -4.36], "H153": [-0.19, -0.66, 5.39], "O220": [-2.22, -3.74, 3.94]}, "top, those over 0.1 Å from the start": {"H274": [0.0, 0.0, 0.0], "Si135": [-1.08, -1.07, -0.29], "Si124": [1.16, 0.19, -1.23], "Si146": [-0.37, -1.3, 2.15], "O256": [-0.14, 0.32, 2.58], "O199": [-1.95, -1.69, 2.64], "O220": [-2.34, -3.88, 3.97]}, "end, those over 0.1 Å from the start": {"H274": [-0.04, 0.0, -0.38], "Si135": [-1.16, -1.11, -0.2], "Si124": [1.28, 0.27, -1.25], "Si146": [-0.34, -1.3, 2.13], "Si141": [1.02, 2.46, -0.47], "Si129": [-2.95, 0.08, -1.12], "O199": [-1.9, -1.74, 2.68], "O220": [-2.39, -3.93, 3.98]}}, "run_times": ["r²SCAN relaxation in our DFT code (273 atoms): 68 s on 16 vCPUs (AMD EPYC).", "r²SCAN single point with a search for lower states in our DFT code, 4 runs (273 atoms): 159 to 325 s each on 16 vCPUs (AMD EPYC, Intel Xeon).", "sketches of the reaction's routes from a model of springs: 6 s on 2 vCPUs (AMD EPYC).", "searches for saddles and their ends with a learned potential, and not DFT (273 atoms): 28 s on one shared H100.", "r²SCAN single point in our DFT code, 2 runs (273 atoms): 57 to 59 s each on 16 vCPUs (AMD EPYC).", "r²SCAN relaxation of a reaction's end in our DFT code, 4 runs (273 atoms): 133 to 201 s each on 16 vCPUs (AMD EPYC, AMD EPYC 9755, Intel Xeon).", "r²SCAN elastic band in our DFT code (273 atoms): 1,181 s on 16 vCPUs (Intel Xeon).", "HSE06 relaxation in our DFT code (273 atoms): 340 s on 16 vCPUs (AMD EPYC).", "HSE06 single point with a search for lower states in our DFT code (273 atoms): 35 s on one H200.", "HSE06 relaxation of a reaction's end in our DFT code, 2 runs (273 atoms): 497 to 744 s each on 16 vCPUs (Intel Xeon).", "HSE06 elastic band in our DFT code (273 atoms): 2,901 s on 32 vCPUs (Intel Xeon).", "HSE06 single point with a search for lower states in our DFT code, 3 runs (273 atoms): 686 to 1,143 s each on 32 vCPUs (AMD EPYC, Intel Xeon).", "HISS single point with a search for lower states in our DFT code, 3 runs (273 atoms): 766 to 1,242 s each on 32 vCPUs (AMD EPYC).", "HISS single point with a search for lower states in our DFT code (273 atoms): 85 s on one H200.", "RPBE single point with a search for lower states in our DFT code, 4 runs (273 atoms): 81 to 200 s each on 16 vCPUs (AMD EPYC, Intel Xeon).", "r²SCAN displacements of hydrogen in our DFT code, 3 runs (273 atoms): 174 to 621 s each on 16 vCPUs (AMD EPYC, Intel Xeon)."]}